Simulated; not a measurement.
{"material": "amorphous As₃₁Se₄₀Te₂₉", "family": "selector and phase-change alloys", "design": {"base": "Se", "second": "As", "second_percent": 31, "third": "Te", "third_percent": 29, "fourth": null, "fourth_percent": 0}, "nominal_atomic_percent": {"As": 31.0, "Se": 40.0, "Te": 29.0}, "method": "One cell of this glass, which learned potentials quenched from the melt and DFT then relaxed. One cell's values scatter about the glass's. The melts were cooled under a load, which was chosen to bring six trial glasses near their measured densities. So fast a quench leaves more disorder than a real glass has, and the composition may really crystallise or unmix. VASP then calculated the cells in r²SCAN+rVV10 at one k-point, without spin. A cell counts as relaxed if no force is over 0.15 eV/Å. A learned potential proposes how the ions follow a strain or a field, and directions in which it slides are pinned. That can leave one cell's modulus a fifth too high. The moduli are Voigt's averages, an upper bound. Neighbours are counted within 0.4 Å of the sum of their covalent radii but not across four-membered rings, and their means are over the atoms. The mean bond length averages each kind of bond's median. The formation energy is from the elements' crystals and molecules, whose runs had their own cutoff and k-meshes, with no correction. The electrons' responses are plain r²SCAN's. The spectrum is of independent electrons on a finer mesh, with the empty bands raised by HSE06's shift. Tauc's line is fitted where α is 100,000 to 400,000 per cm. The index is at 1550 nm, from that spectrum alone. The index leaves out the defects' absorption, below the Tauc gap or under 0.25 eV in r²SCAN. A nearly gapless cell's index can be a fifth from the others'.", "check_against_measurements": {"summary": "Against measurements on chalcogenide films and glasses, this method's mean error, and its root-mean-square error in a change, were: density 3% low and 4% (32 cases, and 1 with no value); Young's modulus 14% low and 20% (32 cases); index 7% high and 11% (18 cases); dielectric constant κ 4% high and 24% (8 cases, and 2 with no value); Tauc gap 22% low and 29% (27 cases). Over amorphous materials of all sorts, they were 1% high and 2% for 50 bond lengths, and 1% high and 13% for 53 coordination numbers. Between like materials the Tauc gap did no better than predicting no change. There were too few cases to judge dielectric constant κ. No formation energy or thermal conductivity was compared.", "properties": {"density": {"bar": "met", "least_change_taken_as_resolved": "10%"}, "Young's modulus": {"bar": "missed, with an error in a change of 20%, against a bar of 13% and 44% for predicting no change", "least_change_taken_as_resolved": "22%"}, "refractive index": {"bar": "missed, with an error in a change of 11%, against a bar of 3.5% and 22% for predicting no change", "least_change_taken_as_resolved": "13%"}, "mean bond length": {"bar": "missed, with an error in a change of 2.7% among films, against a bar of 2% and 22% for predicting no change", "least_change_taken_as_resolved": "4%"}, "mean coordination number": {"bar": "missed, with an error in a change of 13% (15% among films), against a bar of 10% and 69% for predicting no change", "least_change_taken_as_resolved": "17%"}}, "failed": {"Tauc gap, between like materials": "an error in a change of 29%, against a bar of 9% and 24% for predicting no change"}}, "atoms_in_the_cell": {"As": 32, "Se": 41, "Te": 30}, "density_g_per_cm3": 4.914, "youngs_modulus_gpa": 15.885, "mean_coordination": 2.33, "mean_bond_length_angstrom": 2.532, "formation_energy_ev_per_atom": 0.022, "bulk_modulus_gpa": 15.688, "shear_modulus_gpa": 5.966, "failures": [], "structure_from_the_learned_potential": {"cubic_cell_side_angstrom": 14.738, "positions_angstrom": {"As": [[3.572, 14.615, 6.716], [13.942, 7.375, 14.571], [9.173, 9.555, 2.444], [5.55, 3.48, 0.136], [5.29, 8.664, 11.012], [11.74, 9.296, 8.569], [6.073, 5.229, 11.556], [7.994, 11.392, 5.448], [11.588, 11.556, 4.12], [0.742, 1.819, 5.658], [12.67, 14.096, 6.092], [14.074, 1.235, 12.852], [4.635, 0.346, 10.357], [0.656, 4.888, 9.875], [5.978, 13.021, 2.719], [1.521, 7.02, 7.011], [6.418, 4.659, 3.774], [12.694, 8.232, 3.008], [10.665, 5.775, 12.646], [7.311, 0.138, 8.247], [14.337, 14.33, 11.003], [12.426, 12.617, 13.799], [2.809, 10.77, 6.471], [1.852, 8.682, 1.58], [9.83, 4.745, 4.1], [4.202, 6.265, 1.507], [4.386, 7.125, 4.833], [7.965, 9.758, 8.689], [11.909, 4.533, 9.671], [13.975, 11.053, 6.571], [12.724, 4.823, 2.854], [3.478, 1.015, 3.021]], "Se": [[13.964, 12.209, 12.032], [5.634, 13.294, 9.056], [3.672, 1.517, 8.49], [13.063, 1.738, 6.021], [13.243, 10.554, 2.655], [5.734, 4.107, 9.396], [4.089, 6.579, 11.312], [9.847, 11.882, 2.463], [6.211, 5.823, 0.211], [11.773, 7.575, 0.849], [6.374, 10.609, 7.064], [2.856, 7.367, 14.575], [8.08, 6.393, 3.996], [6.458, 0.386, 1.611], [13.546, 6.222, 9.016], [0.228, 5.088, 2.058], [12.749, 13.642, 3.708], [3.447, 3.99, 1.304], [7.204, 9.75, 3.836], [3.602, 9.814, 9.796], [3.81, 9.862, 2.356], [6.758, 13.455, 5.012], [8.878, 4.137, 13.04], [9.61, 8.868, 7.243], [3.594, 13.356, 3.096], [12.388, 4.167, 12.029], [1.155, 14.387, 6.582], [10.064, 6.187, 10.393], [4.091, 1.731, 5.263], [9.41, 2.553, 8.911], [4.968, 3.304, 12.524], [12.181, 11.574, 8.626], [13.441, 14.566, 0.001], [10.604, 8.493, 4.159], [1.111, 11.093, 8.12], [9.178, 13.352, 8.058], [2.066, 6.504, 4.702], [5.231, 5.084, 5.843], [6.802, 7.747, 9.299], [2.046, 4.848, 7.869], [13.183, 8.805, 6.656]], "Te": [[14.18, 4.702, 14.313], [10.461, 13.508, 12.264], [8.213, 8.08, 12.99], [14.356, 2.537, 9.409], [10.054, 14.209, 5.78], [8.302, 14.483, 14.591], [10.921, 5.293, 6.492], [1.745, 1.958, 13.732], [0.849, 1.255, 3.056], [7.663, 4.206, 7.804], [10.946, 1.823, 0.551], [7.97, 1.258, 10.548], [11.846, 0.608, 10.729], [12.942, 8.386, 12.38], [12.075, 2.189, 3.081], [8.189, 2.745, 4.37], [3.905, 8.265, 7.293], [6.317, 13.243, 12.953], [7.529, 11.683, 10.948], [13.475, 5.087, 5.369], [9.667, 10.259, 12.058], [2.214, 10.034, 12.458], [6.975, 9.331, 0.378], [0.482, 8.433, 10.898], [4.721, 11.052, 0.224], [2.898, 14.22, 13.883], [8.925, 3.751, 0.833], [1.093, 10.375, 4.604], [0.753, 10.524, 0.045], [2.814, 13.365, 11.275]]}}, "structure_relaxed_by_dft": {"cubic_cell_side_angstrom": 14.733, "positions_angstrom": {"As": [[3.164, 14.488, 7.387], [14.05, 7.298, 14.404], [9.176, 10.416, 2.133], [5.118, 3.137, 14.223], [5.442, 8.638, 10.91], [11.822, 9.424, 8.457], [5.649, 4.8, 11.134], [8.024, 11.64, 5.438], [11.751, 11.697, 4.279], [0.583, 2.018, 6.206], [12.36, 14.446, 6.576], [14.221, 0.975, 13.113], [4.621, 0.026, 10.894], [0.643, 4.85, 9.796], [5.898, 13.261, 2.829], [1.57, 6.983, 6.984], [6.412, 4.613, 3.48], [12.607, 8.492, 2.777], [10.753, 5.746, 12.479], [7.168, 0.246, 8.542], [14.4, 14.18, 11.128], [12.363, 12.414, 13.835], [2.953, 10.766, 6.302], [1.894, 8.546, 1.533], [9.897, 5.028, 3.714], [4.428, 6.072, 1.264], [4.375, 7.043, 4.67], [8.14, 9.824, 8.631], [11.83, 4.655, 9.407], [14.113, 11.186, 6.519], [12.794, 4.799, 2.699], [3.562, 1.423, 3.721]], "Se": [[13.88, 12.023, 12.017], [5.614, 13.239, 9.274], [3.201, 1.231, 9.343], [12.868, 2.051, 6.13], [13.18, 10.844, 2.482], [5.559, 3.69, 8.919], [4.096, 6.602, 10.878], [9.999, 12.599, 2.874], [6.071, 5.41, 14.375], [11.842, 7.728, 0.612], [6.494, 10.578, 7.004], [2.97, 7.292, 14.511], [7.947, 6.473, 3.592], [6.542, 0.558, 1.659], [13.63, 6.193, 8.715], [0.293, 4.829, 1.838], [13.038, 13.735, 4.332], [3.457, 3.807, 1.076], [7.301, 10.171, 3.65], [3.73, 9.8, 9.669], [3.788, 9.79, 2.455], [6.525, 13.568, 5.144], [8.919, 4.133, 12.787], [9.776, 9.008, 7.116], [3.54, 13.79, 3.195], [12.428, 4.132, 11.691], [0.826, 14.428, 6.864], [10.185, 6.303, 10.207], [3.941, 1.663, 6.123], [9.334, 2.594, 9.159], [3.951, 3.333, 12.051], [12.168, 11.734, 8.418], [13.499, 14.231, 0.152], [10.373, 8.842, 3.608], [1.348, 11.169, 8.021], [9.034, 13.481, 8.204], [2.019, 6.495, 4.63], [5.286, 4.979, 5.586], [7.017, 7.784, 9.247], [2.183, 4.854, 7.909], [13.308, 8.94, 6.53]], "Te": [[14.142, 4.645, 14.139], [10.488, 13.451, 12.326], [8.11, 7.878, 12.962], [14.47, 2.409, 9.467], [9.809, 14.677, 6.057], [8.354, 14.407, 14.695], [10.997, 5.733, 6.08], [1.937, 1.377, 14.221], [0.942, 1.61, 3.566], [7.719, 4.307, 7.884], [10.869, 1.822, 0.534], [7.851, 1.441, 10.841], [12.006, 0.614, 10.904], [13.044, 8.319, 12.192], [11.972, 2.228, 3.088], [8.398, 2.913, 4.016], [3.986, 8.187, 7.136], [6.354, 12.96, 13.198], [7.571, 11.613, 11.073], [13.591, 5.22, 5.178], [9.585, 10.14, 12.412], [2.345, 9.757, 12.268], [6.969, 8.386, 0.698], [0.502, 8.415, 10.578], [5.128, 10.502, 0.395], [3.002, 13.611, 14.498], [8.844, 3.745, 0.588], [1.157, 10.421, 4.509], [0.869, 10.353, 14.638], [2.831, 12.966, 11.792]]}}, "run_times": ["melt and quench on a learned NEP in LAMMPS, and an anneal on PET-MAD-S 1.6, 6 runs (97 to 103 atoms): 814 to 1,499 s each on 4 vCPUs (AMD EPYC, Intel Xeon).", "r²SCAN+rVV10 relaxation in VASP, 6 runs (97 to 103 atoms): 1,382 to 3,328 s each on 16 vCPUs (AMD EPYC, Intel Xeon).", "r²SCAN response to a field in VASP, 4 runs (97 to 103 atoms): 2,540 to 3,427 s each on 16 vCPUs (AMD EPYC).", "r²SCAN+rVV10 force constants in VASP, 4 runs (97 to 103 atoms): 635 to 1,044 s each on 16 vCPUs (AMD EPYC, Intel Xeon).", "r²SCAN+rVV10 elastic constants in VASP, 6 runs (97 to 103 atoms): 751 to 1,462 s each on 16 vCPUs (AMD EPYC, Intel Xeon).", "HSE06 levels in VASP, 4 runs (97 to 103 atoms): 154 to 370 s each on 16 vCPUs (AMD EPYC).", "r²SCAN optical spectrum in VASP, 4 runs (97 to 103 atoms): 423 to 846 s each on 16 vCPUs (AMD EPYC)."]}